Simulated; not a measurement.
{"formula": "YAl3(BO3)4", "space_group": "R32", "property": "sound speeds, the Debye temperature, and rough estimates of the thermal conductivity", "method": {"name": "Christoffel's equation for sound, starting from the crystal as relaxed in vdW-DF3-opt2", "program": "VASP 6.6.1", "run_in": "vdW-DF3-opt2", "by_quantity": ["Debye temperature, longitudinal speed of sound, transverse speed of sound: vdW-DF3-opt2, from the elastic constants"], "in_general": "The elastic constants, from strained cells in the ground state's own method, give the speeds and the Debye temperature. Cahill's model gives the conductivity of a glass, and Slack's formula a rough one for the crystal, with no scattering calculated and the anharmonicity guessed from Poisson's ratio. In our test on 51 measured crystals, with r²SCAN's elastic constants, Slack's was typically off by a factor of 2.6, either way. The ground state's own program gives the stresses. Our own scripts fit the elastic constants to them, and apply the published formulas."}, "structure": {"cell": {"a": 9.324, "c": 7.229}, "sites": [["Y", "3a", 0, 0, 0], ["Al", "9d", 0.4447, 0, 0], ["B", "3b", 0, 0, 0.5], ["B", "9e", 0.5566, 0, 0.5], ["O", "9e", 0.1488, 0, 0.5], ["O", "9e", 0.4082, 0, 0.5], ["O", "18f", 0.0327, 0.8164, 0.1876]], "relaxed_in": "vdW-DF3-opt2", "starting_structure": "a calculated one from the Materials Project"}, "values": {"longitudinal_sound_speed_of_a_polycrystal_in_km/s": 9.07, "shear_sound_speed_of_a_polycrystal_in_km/s": 4.71, "Debye_mean_of_the_sound_speeds_in_km/s": 5.19, "highest_sound_speed_in_any_direction_in_km/s": 10.4, "lowest_sound_speed_in_any_direction_in_km/s": 3.67, "acoustic_impedance_of_a_polycrystal_in_MRayl": 33.6, "Debye_temperature_from_the_elastic_constants_in_K": 740, "least_lattice_thermal_conductivity_at_300_K_by_Cahill's_model_in_W/(m_K)": 1.61, "lattice_thermal_conductivity_at_300_K_by_Slack's_formula_in_W/(m_K)": 6.8}, "notes_on_the_results": {"notes": ["Sound, from the elastic constants by VASP's vdW-DF3-opt2: in a polycrystal 9.07 km/s lengthwise and 4.71 in shear, from a bulk modulus of 195 GPa, a shear modulus of 82.1 GPa and a density of 3.71 g/cm³. Its acoustic impedance is 33.6 MRayl.", "The three waves' speeds in km/s are 10.27, 5.50 and 3.67 along a; 8.37, 4.33 and 4.33 along c. Over all directions they range from 3.67 to 10.40.", "Debye temperature: 740 K, from a mean speed of 5.19 km/s, which is over the single crystal's directions and weights the slowest waves most.", "Cahill's model gives 1.61 W/(m K) at 300 K for the conductivity that its lattice would have as a glass, which is roughly the least that it could have.", "Slack's formula gives 6.8 W/(m K) at 300 K, for 20 atoms in the primitive cell and a Grüneisen parameter of 1.87, which is only guessed from Poisson's ratio, 0.32. No scattering of phonons was calculated."]}, "run_times": {"this_calculation": ["The learned potential PET-OMat, finite-difference Hessian to precondition DFT's relaxation, 5 runs (20 atoms): 9 to 13 s each on 4 vCPUs (Intel Xeon), summing to 58 s.", "VASP, vdW-DF3-opt2 relaxation in a fixed cell for the elastic constants, 5 runs (20 atoms, 100 k-points): from 70 s (2 steps) to 7.3 min (7 steps) on 32 vCPUs, summing to 22 min.", "Together these used 12 vCPU-hours."]}}